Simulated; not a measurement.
{"formula": "ZrPdSi", "space_group": "Pnma", "property": "relaxed structure and formation energy", "method": {"name": "r²SCAN", "program": "dft", "known_error": "On alloys and other crystals with few anions or none in our tests, it missed measured formation enthalpies by 0.05 eV per atom and volumes by 1.5% on average."}, "notes": ["A learned potential took the relaxation's first steps, and DFT finished it. No distortion of lower symmetry was looked for, except any that an order of spins or orbitals brings, so the crystal may be unstable against one.", "The hull is built from a list of measured and predicted phases of these elements, in the same method. Most of those were relaxed by a learned potential and then loosely by DFT, which in a few left the potential's cell as it was.", "In our tests the cohesive energies of 22 transition metals missed by 0.4 eV per atom on average, and a compound carries its elements' errors in proportion.", "The states at the Fermi level are averaged over about 0.1 eV."], "structure": {"cell": {"a": 6.637, "b": 3.898, "c": 7.614}, "sites": [["Zr", "4c", 0.026, 0.25, 0.1807], ["Pd", "4c", 0.1427, 0.25, 0.5616], ["Si", "4c", 0.2613, 0.25, 0.8774]], "relaxed_in": "r²SCAN", "before_relaxation": {"source": "a calculated one from the Materials Project", "space_group": "Pnma", "cell": {"a": 6.638, "b": 3.899, "c": 7.614}, "sites": [["Zr", "4c", 0.0257, 0.25, 0.1804], ["Pd", "4c", 0.143, 0.25, 0.5617], ["Si", "4c", 0.2617, 0.25, 0.8773]]}}, "values": {"formation_energy_eV_per_atom": -1.042, "energy_above_hull_meV_per_atom": 0, "cohesive_energy_eV_per_atom": 5.86, "band_gap_eV": 0.0, "states_at_fermi_level_per_eV_per_atom": 0.07, "unenhanced_sommerfeld_coefficient_mJ_per_K2_per_mol_of_atoms": 0.17, "density_g_per_cm3": 7.61, "volume_Å3_per_atom": 16.41, "magnetic_order": "none", "dimensions_of_bonding": 3, "is_polar": false, "nearest_neighbours_Å": {"Pd–Si": 2.48, "Zr–Si": 2.76}, "neighbours": {"Zr": "5 Si (2 at 2.76, 1 at 2.79 and 2 at 2.83 Å), 6 Pd at 2.98 to 3.14 Å and 4 Zr (2 at 3.39 and 2 at 3.48 Å)", "Pd": "4 Si (2 at 2.48, 1 at 2.53 and 1 at 2.57 Å), 2 Pd at 2.88 Å and 6 Zr at 2.98 to 3.14 Å [distorted cuboctahedron]", "Si": "4 Pd (2 at 2.48, 1 at 2.53 and 1 at 2.57 Å) and 5 Zr (2 at 2.76, 1 at 2.79 and 2 at 2.83 Å)"}, "shortest_distances_of_other_pairs_Å": {"Si–Si": 3.84}, "lowest_mixture_of_other_formulas": [{"formula": "Zr3Pd4Si4", "space_group": "Immm", "share_of_atoms": 0.524, "formation_energy_eV_per_atom": -0.937, "structure_is_from": "Alexandria"}, {"formula": "ZrSi", "space_group": "Cmcm", "share_of_atoms": 0.286, "formation_energy_eV_per_atom": -0.98, "structure_is_from": "the Materials Project"}, {"formula": "ZrPd3", "space_group": "P6_3/mmc", "share_of_atoms": 0.191, "formation_energy_eV_per_atom": -0.847, "structure_is_from": "the Materials Project"}], "energy_above_that_mixture_meV_per_atom": -110}, "notes_on_the_results": {"notes": ["The formation energy is relative to ω-Zr (lower in r²SCAN than its usual form), fcc Pd (ferromagnetic in r²SCAN, unlike the real metal; the moments lower it by about 10 meV per atom) and diamond Si.", "Learned potentials relaxed some other structures of this formula and put them higher, and DFT didn't calculate them. The nearest is in space group F-43m, and is estimated to lie about 220 meV per atom higher.", "The relaxed crystal is itself among the listed phases, one from the Materials Project, and the Materials Project or the COD lists a sample in its space group.", "No lower state came from starting with parallel spins.", "It has no gap, as the valence and conduction bands overlap, by at least 0.35 eV."]}, "run_times": {"relaxation_and_ground_state": ["r²SCAN single point, 5 runs (12 atoms): from 6 s (168 k-points, light settings) to 35 s (168 k-points, spin-polarised, light settings) on 4 vCPUs (AMD EPYC), summing to 93 s.", "r²SCAN relaxation (12 atoms, 200 k-points, 7 steps): 29 s on 16 vCPUs (AMD EPYC).", "r²SCAN single point with band energies, 2 runs (12 atoms, 224 k-points): 14 s (bands at 204 k-points) and 36 s (bands at 632 k-points) on 16 vCPUs (AMD EPYC).", "r²SCAN single point with band energies, 2 runs (12 atoms, 224 k-points): 13 s (bands at 20 k-points) and 14 s (bands at 17 k-points) on 4 vCPUs (AMD EPYC).", "Together these used 29 vCPU-minutes."]}}